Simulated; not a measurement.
{"series": "Knocking Si, kicked with any ligands of its own, off a rearranged form of amorphous SiO₂ with OH, along the normal, after a modification (6 in the cell, or 4.1 per nm²)", "what_changes": "the modifier, and with it the site", "about": "These values are gathered from the members' own records, and the series may have further members that aren't given here. A pair of members is compared in the methods that have both. The methods disagree on it if two put it in opposite orders, each by more than any stated margin, and it's otherwise too close to tell if one is within that margin. Signs are counted likewise. A percentage is null where the mean size is within the margin. Agreement between methods doesn't show that they're right.", "quantities": [{"quantity": "the least kick that takes it off, in eV", "methods_and_checks": ["Molecular dynamics in r²SCAN in VASP, on few k-points, with each threshold found to within 3%. Where surfaces are compared, each has one site, chosen for its few bonds to the host, and beside a foreign atom if any is. It needn't be the easiest site. A group's atoms all get the same velocity, and the threshold for a recoil of just one of them could be quite different. A sample was searched again in other functionals. Three thresholds in r²SCAN were checked against electron-beam damage. A threshold's largest part is the energy to free an atom, which was checked by 24 elements' cohesive energies, without zero-point or spin–orbit terms. In r²SCAN those are a mean of 0.36 eV (6%) off, and the differences between elements 0.51 eV (25%), of which 94% have the right sign. The three thresholds meet the marks that were set beforehand, and those differences miss theirs, of 20%. Neither check has a surface of this sort, so it's unchecked."], "members": [{"member": "added HCl: SiCl₂ from atom 64, with 2 bonds to O", "note": "SiO leaves. A weaker kick tears the group apart, so this doesn't show how strongly its leading atom is held. Its own record lists doubts.", "r²SCAN": 23.9, "PBEsol": 23.1, "RPBE": 20.1}, {"member": "added HF: SiF₂(OH) from atom 82, with 1 bond to O", "note": "After a weaker kick it comes back while moving fast sideways, and might then bounce off. Its own record lists doubts.", "r²SCAN": 14.9}]}, {"quantity": "the frozen removal energy, in eV", "methods_and_checks": ["In VASP, on few k-points. The energy to take the kicked atoms far away with every atom frozen, theirs and the slab's, as single points on the r²SCAN structure. The slab and the free atoms are each neutral, and each the lowest that a few starting spins led to. The other methods start from r²SCAN's electronic states, and only rVV10 has long-range dispersion. Nothing relaxes, so it's more than a desorption energy. It can't be measured."], "members": [{"member": "added HCl: SiCl₂ from atom 64, with 2 bonds to O", "note": "Its own record lists doubts.", "r²SCAN": 10.24, "r²SCAN+rVV10": 10.49, "PBEsol": 10.25, "RPBE": 9.07, "HSE06": 10.03}, {"member": "added HF: SiF₂(OH) from atom 82, with 1 bond to O", "note": "Its own record lists doubts.", "r²SCAN": 7.25, "r²SCAN+rVV10": 7.5, "PBEsol": 7.29, "RPBE": 6.27, "HSE06": 7.06}], "agreement": {"margin": 0.1, "all methods": {"on_each_member's_sign": {"agree": 2, "disagree": 0}, "on_each_pair's_order": {"agree": 1, "disagree": 0}}, "r²SCAN+rVV10 against r²SCAN": {"on_each_member's_sign": {"agree": 2, "disagree": 0}, "on_each_pair's_order": {"agree": 1, "disagree": 0}, "mean_difference": 0.25, "mean_absolute_difference_as_percent_of_the_mean_size": 2.9, "mean_absolute_difference_in_changes_between_members_as_percent_of_their_mean_size": 0.0}, "PBEsol against r²SCAN": {"on_each_member's_sign": {"agree": 2, "disagree": 0}, "on_each_pair's_order": {"agree": 1, "disagree": 0}, "mean_difference": 0.025, "mean_absolute_difference_as_percent_of_the_mean_size": 0.3, "mean_absolute_difference_in_changes_between_members_as_percent_of_their_mean_size": 1.0}, "RPBE against r²SCAN": {"on_each_member's_sign": {"agree": 2, "disagree": 0}, "on_each_pair's_order": {"agree": 1, "disagree": 0}, "mean_difference": -1.08, "mean_absolute_difference_as_percent_of_the_mean_size": 12.3, "mean_absolute_difference_in_changes_between_members_as_percent_of_their_mean_size": 6.4}, "HSE06 against r²SCAN": {"on_each_member's_sign": {"agree": 2, "disagree": 0}, "on_each_pair's_order": {"agree": 1, "disagree": 0}, "mean_difference": -0.2, "mean_absolute_difference_as_percent_of_the_mean_size": 2.3, "mean_absolute_difference_in_changes_between_members_as_percent_of_their_mean_size": 0.7}}}]}